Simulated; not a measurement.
{"formula": "RbLiHg2Br6", "space_group": "P1", "property": "Bader charges", "method": {"name": "r²SCAN+rVV10, with Bader's analysis of the density", "program": "our DFT code", "known_error": "In our tests on over 100 crystals, our DFT code's and VASP's mean charges of an element differed by 0.01 e in the median, and by about 0.3 e at most, in perchlorates, where our DFT code's match a calculation with all the electrons."}, "notes": ["Sites are numbered by element in the order of the structure's list, and are given only where an element's atoms differ by 0.05 e or more.", "A Bader charge is not an oxidation state: in a salt it's usually smaller, and in an alloy it also counts how the atoms share the space.", "Our own script averages the atoms' charges, and gives any maximum of the density on a bond between two like atoms of a non-metal or metalloid to those atoms.", "The values leave out spin–orbit coupling.", "The remaining notes are on the crystal's structure and ground state.", "The gap of a halide in r²SCAN+rVV10 is typically 25 to 35% too narrow, by our tests."], "caution": "The crystal's structure or ground state is in some doubt; see the notes after the results.", "values": {"mean_charges_e": {"Rb": 0.86, "Li": 0.91, "Hg": 0.72, "Br": -0.54}, "charges_of_unlike_sites_e": {"Br1": -0.45, "Br2": -0.47, "Br3": -0.52, "Br4": -0.64, "Br5": -0.59, "Br6": -0.55}, "mean_basin_volumes_Å3": {"Rb": 29.6, "Li": 4.2, "Hg": 24.2, "Br": 39.2}}, "structure": {"cell": {"a": 6.885, "b": 7.492, "c": 7.607, "alpha": 113.76, "beta": 90.58, "gamma": 111.89}, "sites": [["Rb", "1a", 0, 0, 0], ["Li", "1a", 0.5789, 0.1363, 0.6545], ["Hg", "1a", 0.238, 0.4952, 0.6452], ["Hg", "1a", 0.6935, 0.5381, 0.2551], ["Br", "1a", 0.0537, 0.5171, 0.3174], ["Br", "1a", 0.421, 0.2651, 0.412], ["Br", "1a", 0.409, 0.3876, 0.9446], ["Br", "1a", 0.4936, 0.9108, 0.8476], ["Br", "1a", 0.7971, 0.9539, 0.42], ["Br", "1a", 0.9197, 0.4799, 0.8242]], "relaxed_in": "r²SCAN+rVV10", "starting_structure": "a calculated one from the Alexandria database"}, "ground_state": {"method": "r²SCAN+rVV10", "program": "our DFT code", "energy_above_hull_meV_per_atom": 66, "magnetic_order": "none"}, "notes_on_the_results": {"notes": ["The basins leave out 3% of the cell, where the density is under 0.001 electrons per bohr³.", "The remaining notes are on the crystal's structure and ground state.", "The crystal's relaxation moved far from the starting structure."]}, "run_times": {"this_property": ["Our DFT code, r²SCAN+rVV10 single point with Bader charges (10 atoms, 144 k-points): 25 s on 16 vCPUs (Intel Xeon)."]}}